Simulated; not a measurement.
{"formula": "Zr3SnO8", "space_group": "I-42m", "property": "Seebeck coefficient against doping and temperature", "of": {"carriers": "holes"}, "method": {"name": "Boltzmann equation at a constant relaxation time, on r²SCAN's bands with spin–orbit coupling", "program": "The DFT code and BoltzTraP2 26.3.1", "known_error": "In our only tests with gaps over 1 eV in r²SCAN, on three oxides and TiCoSb, whose gaps reach 2.2 eV, it fell short of all 14 measured coefficients, typically by a third."}, "notes": ["BoltzTraP2 interpolated the bands from 155 k-points that symmetry leaves distinct, and misses further points near the edges by about 1 meV.", "Each mass is that of one parabolic band with as many holes and the same conductivity or Seebeck coefficient.", "The values without an axis are for grains of all orientations side by side.", "While one sign of carrier conducts, the coefficient depends on how the relaxation time changes with energy, and not on its length. The second set of values has scattering in proportion to the density of states, which in doped crystals missed measurements by more, nearly always falling short, and sometimes had the wrong sign.", "Doping only moves the Fermi level in the static crystal's bands, which is crude at 10²¹ per cm³. Phonon drag and polarons are left out, and whether the crystal can be so doped or so heated isn't calculated.", "The remaining notes are on the crystal's structure and ground state.", "The gap in r²SCAN is typically 20 to 30% too narrow, by our tests."], "caution": "Some of these results are doubtful; see the notes after them.", "structure": {"cell": {"a": 5.094, "c": 10.541}, "sites": [["Zr", "2a", 0, 0, 0], ["Zr", "4d", 0, 0.5, 0.25], ["Sn", "2b", 0, 0, 0.5], ["O", "8i", 0.2197, 0.2197, 0.1557], ["O", "8i", 0.2358, 0.2358, 0.4041]], "relaxed_in": "r²SCAN", "starting_structure": "a calculated one from the Alexandria database"}, "values": {"net_doping_per_cm3": [1e+18, 1e+19, 1e+20, 1e+21], "seebeck_coefficient_microvolt_per_K": {"300 K": [727, 530, 340, 186], "600 K": [847, 649, 452, 259], "900 K": [887, 689, 491, 294]}, "seebeck_coefficient_with_scattering_by_density_of_states_microvolt_per_K": {"300 K": [593, 395, 204, 54], "600 K": [739, 541, 345, 166], "900 K": [816, 618, 421, 231]}, "seebeck_coefficient_by_axis_microvolt_per_K": {"a": {"300 K": [687, 490, 299, 152], "600 K": [829, 630, 434, 246], "900 K": [887, 688, 490, 296]}, "c": {"300 K": [799, 601, 407, 222], "600 K": [866, 667, 469, 270], "900 K": [888, 689, 491, 292]}}, "conductivity_over_relaxation_time_1e18_per_ohm_m_s": {"300 K": [0.011, 0.11, 1.1, 9.2], "600 K": [0.0074, 0.074, 0.73, 6.9], "900 K": [0.0059, 0.059, 0.58, 5.7]}, "conductivity_over_relaxation_time_by_axis_1e18_per_ohm_m_s": {"a": {"300 K": [0.011, 0.11, 1.0, 7.1], "600 K": [0.0055, 0.055, 0.54, 4.9], "900 K": [0.0042, 0.042, 0.41, 4.0]}, "c": {"300 K": [0.012, 0.12, 1.2, 13], "600 K": [0.011, 0.11, 1.1, 11], "900 K": [0.0093, 0.093, 0.92, 9.0]}}, "fermi_level_below_the_valence_band_top_eV": {"300 K": [-0.14, -0.08, -0.02, 0.05], "600 K": [-0.37, -0.25, -0.13, -0.01], "900 K": [-0.62, -0.44, -0.26, -0.08]}, "conductivity_mass_in_electron_masses": {"300 K": [2.5, 2.6, 2.6, 3.1], "600 K": [3.8, 3.8, 3.8, 4.1], "900 K": [4.8, 4.8, 4.8, 5.0]}, "seebeck_mass_in_electron_masses": {"300 K": [6.1, 6.2, 6.5, 8.5], "600 K": [7.7, 7.8, 7.8, 7.9], "900 K": [7.0, 7.0, 7.0, 6.9]}, "highest_power_factor_over_relaxation_time_1e10_W_per_m_K2_s": {"300 K": 32, "600 K": 47, "900 K": 49}, "doping_at_that_power_factor_per_cm3": {"300 K": 1e+21, "600 K": 1e+21, "900 K": 1e+21}, "seebeck_coefficient_at_that_power_factor_microvolt_per_K": {"300 K": 186, "600 K": 259, "900 K": 294}, "gap_of_these_bands_eV": 4.46}, "ground_state": {"method": "r²SCAN", "program": "dft", "energy_above_hull_meV_per_atom": 54, "magnetic_order": "none"}, "notes_on_the_results": {"notes": ["The bands have a gap of 4.46 eV, against a gap of 4.46 eV without spin–orbit coupling.", "Within 0.3 eV of their top, the valence bands have maxima at the zone-boundary point k = (0, 0, 1) (one valley, shared by 2 bands), at Γ (one valley, 0.07 eV lower), at a point near k = (0.13, 0, 0.04) (4 valleys, 0.13 eV lower), at Γ (one valley, 0.16 eV lower) and further off at other points. Here k is in the reciprocal axes of the conventional cell. Valleys with a barrier of under 15 meV between them count as one.", "The highest power factor is sought among the dopings of 10¹⁷ to 10²¹ per cm³ that give the coefficient the carriers' own sign, and leave the Fermi level within 0.5 eV of the gap. At 300, 600 and 900 K it is still rising at one of those limits."]}, "run_times": {"this_property": ["r²SCAN+SOC single point with band energies, 2 runs (12 atoms, 75 k-points): 14 s (bands at 38 k-points) and 27 s (bands at 145 k-points) on 16 vCPUs (AMD EPYC).", "BoltzTraP2, band interpolation and Boltzmann transport (12 atoms, 28 bands, 155 irreducible k-points): 9 s on 4 vCPUs (AMD EPYC).", "BoltzTraP2, band interpolation and search for valleys (12 atoms, 28 bands, 155 irreducible k-points): 4 s on 4 vCPUs (AMD EPYC).", "Together these used 12 vCPU-minutes."]}}